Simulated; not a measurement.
{"film": "amorphous SiOₓ with x = 1.75", "guest": "Pb", "method": "Plane-wave PAW DFT in our DFT code, at Γ, in fixed periodic cells with one added atom of the guest. Many starts were proposed by a learned potential, and r²SCAN found every structure here, with a cutoff of 330 eV, coarse grids and a held total spin. Energies are single points at those structures, with a free spin and the program's search for lower electronic states, in r²SCAN, r²SCAN+rVV10 and PBEsol at 570 eV, and in HSE06 and DD-PBE0 at 510 eV. (The cutoffs are smooth, and the program's warnings quote their upper ends, 10% higher.) Another method may prefer another site, spin or path than r²SCAN's. DD-PBE0 is PBE0 with 1/ε∞ of exact exchange, here 0.43. A full shell with a wide gap was tested for a magnetic state only in r²SCAN. There is no spin–orbit coupling, and no thermal or zero-point term. A cell's highest filled and lowest empty Kohn–Sham levels are given where they lie at the guest, shifted for its images, which can put them outside the gap.", "cells": "The film is modelled by 5 periodic cells, with no surface, which were chosen from 12 for a low energy and a wide gap. Each was built from chosen groups, with no dangling bond, by Wooten, Winer and Weaire's bond switching on our own rough springs, at a chosen 2.2 g/cm³, so its chemistry is assumed, and a deposited film has more defects. The learned potential PET-MAD-S 1.6 then relaxed each, with or without a brief anneal, and kept whichever of 30 or more local disturbances lowered it, and r²SCAN+rVV10 relaxed it to zero stress. This record uses 2 of them.", "check_against_measurements": "We found no measured energy of solution or charge level to check these against. Ten ions' bonds in silica, two silicate glasses and As₂Se₃ were a mean of 3.7% from those in X-ray absorption, and mostly too long, which missed our mark of 3%. The measured ions have compensating charges nearby, which these lack, and six are in a glass of another composition.", "known_errors": "Cells scatter by a median 0.14 eV, and in 10 trials another seed's first search moved the stablest energy by a mean of 0.15 eV (each about 6% of a typical one), and at worst by 0.65 eV. In cells four times as large, 9 energies at charge +1 moved by a mean of 0.02 eV (about 1%), 16 at +2 by 0.10 eV (2%), and 10 at higher charges by 0.25 eV (5%), and at worst by 0.53 eV. About a tenth of charged sites have a potential that is centred away from the guest, and can be further off. VASP's r²SCAN, at the same structures, differed from 21 energies of solution by a mean of 0.04 eV (1.5%). A search twice as hard found a site over 0.1 eV lower for 16 of 81 charges, and ended that much higher for 3. Real films have rarer and deeper sites, and other defects, than a few small cells do, and their density may differ.", "film_alone": {"atoms_in_a_cell": {"Si": 40, "O": 70}, "density_g_per_cm3": 2.28, "r²SCAN_permittivity_at_Γ_as_a_median_of_three_cells": {"static": 4.16, "optical": 2.35}, "gap_at_Γ_eV": {"r²SCAN": 4.88, "r²SCAN+rVV10": 4.83, "PBEsol": 4.38, "HSE06": 5.78, "DD-PBE0": 8.06}}, "definitions": "An energy of solution is that of moving one atom from its own crystal (fcc Pb, relaxed in each semilocal method on a dense mesh), or from the vacuum, to the lowest site found in a cell. Any electrons go to or from the middle of that method's gap. A real contact sets another Fermi level, and each eV higher adds the charge × 1 eV, so a negative energy needn't mean that the metal dissolves. A charge is the whole cell's, and needn't be the guest's oxidation state. Its images are corrected by Kumagai and Oba's scheme. Charges from 0 to +3 were tried. A learned potential relaxed over 100 starts in a cell, in its voids and its bonds, and at each charge r²SCAN relaxed the lowest few and some others. The guest replaces no atom, so a slow reaction with the film could end lower. A charge has values only if r²SCAN leaves no loose electron, hole or spin in the film in at least half of the cells, though the film's own bonds may take up or give a pair of electrons. A level under 0 or over the gap lies in a band. Two of the film's atoms count as bonded up to 0.33 Å over their covalent radii's sum, unless both are Si, Ge, B or P and they share two or more N, O or C neighbours. A bond is listed as broken or made only if their distance also changes by over 0.5 Å, and a metal's contacts with metals, Si or Ge aren't listed.", "stablest_charge_at_mid-gap": {"r²SCAN": "+1", "r²SCAN+rVV10": "+1", "PBEsol": "+1", "HSE06": "+1", "DD-PBE0": "+1"}, "its_mean_energy_of_solution_eV": {"from_its_crystal": {"r²SCAN": 2.25, "r²SCAN+rVV10": 2.11, "PBEsol": 2.58}, "from_the_free_atom": {"r²SCAN": -0.56, "r²SCAN+rVV10": -0.99, "PBEsol": -0.76, "HSE06": -0.37, "DD-PBE0": -0.41}}, "references'_moments_μB": {"the_free_atom": 2.0}, "mean_charge_levels_over_the_valence_edge_eV": {"r²SCAN": {"+2/+1": 1.0, "+1/0": 2.49}, "r²SCAN+rVV10": {"+2/+1": 0.98, "+1/0": 2.48}, "PBEsol": {"+2/+1": 1.06, "+1/0": 2.24}, "HSE06": {"+2/+1": 1.59, "+1/0": 3.08}, "DD-PBE0": {"+2/+1": 2.72, "+1/0": 4.36}}, "methods_agree_on": {"the_stablest_charge": true, "the_sign_from_its_crystal": true, "the_sign_from_the_free_atom": true}, "by_charge": {"0": {"mean_from_its_crystal_eV": {"r²SCAN": 2.3, "r²SCAN+rVV10": 2.17, "PBEsol": 2.64}, "mean_from_the_free_atom_eV": {"r²SCAN": -0.51, "r²SCAN+rVV10": -0.93, "PBEsol": -0.71, "HSE06": -0.17, "DD-PBE0": -0.08}, "r²SCAN_lowest_sites": {"cell 1": {"from_its_crystal_eV": 2.49, "film's_bonds_changed": "none", "neighbours_Å": "none (the nearest is O at 3.02)", "cell's_moment_μB": 2.0, "guest's_Hirshfeld_moment_μB": 1.42, "highest_filled_level": {"over_the_film's_valence_edge_eV": 2.85, "share_on_the_guest": 0.66}, "lowest_empty_level": {"over_the_film's_valence_edge_eV": 3.9, "share_on_the_guest": 0.59}, "atoms_within_3.6_Å_of_the_guest_xyz": "O -2.34 -1.89 0.24; O 2.57 1.64 -1.01; O -2.66 -0.88 -2.04; O 0.08 3.44 0.71; O 1.60 0.31 3.12; O 3.47 -0.15 0.64; O -0.54 -3.10 1.60"}, "cell 2": {"from_its_crystal_eV": 2.11, "film's_bonds_changed": {"broken": {"Si–O": 1}}, "neighbours_Å": "O 2.23, O 2.65, Si 2.80", "cell's_moment_μB": 0, "highest_filled_level": {"over_the_film's_valence_edge_eV": 0.98, "share_on_the_guest": 0.29}, "lowest_empty_level": {"over_the_film's_valence_edge_eV": 3.85, "share_on_the_guest": 0.46}, "atoms_within_3.6_Å_of_the_guest_xyz": "O 1.20 1.80 -0.56; O -1.13 2.36 0.40; Si 1.39 0.52 2.37; O 1.71 -1.84 -1.59; Si 0.26 3.04 -0.24; O 0.37 -3.23 0.05"}}}, "+1": {"mean_from_its_crystal_eV": {"r²SCAN": 2.25, "r²SCAN+rVV10": 2.11, "PBEsol": 2.58}, "mean_from_the_free_atom_eV": {"r²SCAN": -0.56, "r²SCAN+rVV10": -0.99, "PBEsol": -0.76, "HSE06": -0.37, "DD-PBE0": -0.41}, "r²SCAN_lowest_sites": {"cell 1": {"from_its_crystal_eV": 2.3, "charge_correction_in_that_eV": 0.4, "film's_bonds_changed": "none", "neighbours_Å": "O 2.64, O 2.71", "cell's_moment_μB": 1.0, "guest's_Hirshfeld_moment_μB": 0.79, "highest_filled_level": {"over_the_film's_valence_edge_eV": 1.11, "share_on_the_guest": 0.75}, "lowest_empty_level": {"over_the_film's_valence_edge_eV": 2.82, "share_on_the_guest": 0.68}, "atoms_within_3.6_Å_of_the_guest_xyz": "O -2.64 0.21 -0.02; O -0.79 -2.45 0.86; O 1.74 -2.32 0.80; O 0.59 2.99 -1.11; O -1.86 2.36 -1.22; O 3.38 0.54 -0.14; Si 0.53 -3.39 0.56; Si -3.07 1.31 -1.17; O -2.62 -1.00 2.19"}, "cell 2": {"from_its_crystal_eV": 2.2, "charge_correction_in_that_eV": 0.39, "film's_bonds_changed": "none", "neighbours_Å": "O 2.60, O 2.67", "cell's_moment_μB": 1.0, "guest's_Hirshfeld_moment_μB": 0.71, "highest_filled_level": {"over_the_film's_valence_edge_eV": 1.29, "share_on_the_guest": 0.65}, "lowest_empty_level": {"over_the_film's_valence_edge_eV": 2.76, "share_on_the_guest": 0.47}, "atoms_within_3.6_Å_of_the_guest_xyz": "O -2.53 0.50 -0.32; O -0.08 2.66 0.23; O 2.23 1.84 0.58; O 1.85 -0.09 2.42; O 1.37 -2.84 -0.20; O -0.18 -1.71 3.06; O -2.00 0.04 -2.88; Si -2.98 1.64 0.86; Si 1.46 3.19 0.01; Si -1.18 3.02 1.41; Si -3.10 -0.27 -1.71"}}}, "+2": {"mean_from_its_crystal_eV": {"r²SCAN": 3.69, "r²SCAN+rVV10": 3.54, "PBEsol": 3.71}, "mean_from_the_free_atom_eV": {"r²SCAN": 0.88, "r²SCAN+rVV10": 0.44, "PBEsol": 0.37, "HSE06": 0.93, "DD-PBE0": 0.9}, "r²SCAN_lowest_sites": {"cell 1": {"from_its_crystal_eV": 3.88, "charge_correction_in_that_eV": 1.55, "film's_bonds_changed": "none", "neighbours_Å": "O 2.47, O 2.47, O 2.56, O 2.60", "cell's_moment_μB": 0, "lowest_empty_level": {"over_the_film's_valence_edge_eV": 1.44, "share_on_the_guest": 0.59}, "atoms_within_3.6_Å_of_the_guest_xyz": "O 1.12 -0.77 -2.06; O -1.12 -2.19 -0.24; O 1.06 -2.17 0.85; O 2.02 0.03 1.63; O -0.92 0.71 -2.86; O -2.67 -0.66 -1.52; Si 0.69 0.52 -3.05; O 1.48 1.69 -2.30; Si -0.31 -3.11 0.87; Si 2.32 -1.60 1.76; O -1.01 2.42 2.23; O 1.50 2.59 1.83; Si -2.66 -2.19 -0.93"}, "cell 2": {"from_its_crystal_eV": 3.5, "charge_correction_in_that_eV": 1.56, "film's_bonds_changed": "none", "neighbours_Å": "O 2.43, O 2.60, O 2.62", "cell's_moment_μB": 0, "lowest_empty_level": {"over_the_film's_valence_edge_eV": 1.26, "share_on_the_guest": 0.6}, "atoms_within_3.6_Å_of_the_guest_xyz": "O 2.04 -0.10 -1.31; O -0.93 -0.05 -2.43; O 1.65 -2.04 0.13; O 0.60 2.73 0.37; O 1.23 1.22 2.49; O -2.92 -0.63 -0.82; O -1.10 2.09 2.22; Si 0.43 2.59 2.01; Si 2.74 -1.58 -1.02; Si -2.26 -1.07 -2.26; O 1.53 2.46 -1.91; Si 2.33 1.15 -2.44"}}}}, "charges_with_no_value": {"+3": "In r²SCAN a hole lies in the film, or in a new bond between its anions, in most or all of the cells."}, "run_times": ["the guest's starting places, by geometry alone, 2 runs: 9 s each on 4 vCPUs (AMD EPYC 9755).", "relaxations with a learned potential, and not DFT, 16 runs (111 atoms): 2 to 31 s each on one shared H100.", "relaxations at each charge, in r²SCAN at the searches' cutoff, in our DFT code, 2 runs (111 atoms): 86 to 94 s each on one H100.", "single points in r²SCAN, then r²SCAN+rVV10, then PBEsol, with the search for lower states, in our DFT code, 8 runs (110 to 111 atoms): 52 to 529 s each on 8 vCPUs (AMD EPYC, AMD EPYC 9755).", "single points in HSE06, then DD-PBE0, with the search for lower states, in our DFT code, 2 runs (110 atoms): 16 to 18 s each on one H200.", "single points in HSE06, then DD-PBE0, with the search for lower states, in our DFT code, 6 runs (111 atoms): 19 to 34 s each on one H100.", "relaxations of the film with the guest taken out, in r²SCAN at the searches' cutoff, in our DFT code, 2 runs (110 atoms): 124 to 205 s each on 4 vCPUs (AMD EPYC 9755).", "the free atom in r²SCAN, in our DFT code (1 atoms): 520 s on 8 vCPUs (AMD EPYC).", "the free atom in r²SCAN+rVV10, in our DFT code (1 atoms): 533 s on 8 vCPUs (AMD EPYC).", "the free atom in PBEsol, in our DFT code (1 atoms): 472 s on 8 vCPUs (AMD EPYC).", "the free atom in HSE06, in our DFT code (1 atoms): 110 s on 8 vCPUs (AMD EPYC).", "the free atom in DD-PBE0, in our DFT code (1 atoms): 134 s on 8 vCPUs (AMD EPYC 9755).", "the guest's own crystal, relaxed in r²SCAN, in our DFT code (1 atoms): 16 s on 8 vCPUs (AMD EPYC).", "the guest's own crystal, relaxed in r²SCAN+rVV10, in our DFT code (1 atoms): 16 s on 8 vCPUs (AMD EPYC).", "the guest's own crystal, relaxed in PBEsol, in our DFT code (1 atoms): 12 s on 8 vCPUs (AMD EPYC)."]}